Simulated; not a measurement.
{"formula": "ZrCo2GaAl4", "space_group": "I4/mmm", "property": "electric field gradients and quadrupole couplings", "method": {"name": "r²SCAN", "program": "dft", "known_error": "In our tests on 74 crystals, none a known magnet or with a U, 83 quadrupole couplings lay typically 10% from the measured ones, but small ones can be far off, and in four salts with nearly degenerate d orbitals Fe's Mössbauer splittings were mostly 1.6 to 3 times too large."}, "notes": ["The gradients are for atoms at rest. Vzz is the tensor's principal value of largest size. A coupling is the size of eQVzz/h, for the isotope's tabulated quadrupole moment Q (Stone, IAEA, INDC(NDS)-0833, 2021).", "The gradients are those of the magnetic state, whose order, uneven filling of the orbitals or slight distortion can give a site a gradient or an asymmetry that the structure's symmetry forbids. Where it makes a site's atoms differ, the largest is given. An NQR line leaves out the hyperfine field of that order, which would split it.", "The remaining notes are on the crystal's structure and ground state.", "r²SCAN puts the magnetic metals Cr, Fe and Co too low in energy beside many of their compounds, so one that has been made can seem unstable, most of all where that element is among its competing phases."], "caution": "Some of these results are doubtful; see the notes after them.", "structure": {"cell": {"a": 3.942, "c": 14.732}, "sites": [["Zr", "2a", 0, 0, 0], ["Co", "4e", 0, 0, 0.2407], ["Ga", "2b", 0, 0, 0.5], ["Al", "8g", 0, 0.5, 0.1515]], "relaxed_in": "r²SCAN", "starting_structure": "a calculated one, made by putting other elements into a structure from the Materials Project or the Crystallography Open Database and relaxing it with the learned potential PET-OMat"}, "values": {"sites": {"Zr": {"Vzz_1e21_V_per_m2": 1.22, "asymmetry": 0.0, "isotope": "91Zr", "quadrupole_coupling_size_MHz": 5.2, "highest_NQR_line_MHz": 1.56}, "Co": {"Vzz_1e21_V_per_m2": -2.94, "asymmetry": 0.0, "isotope": "59Co", "quadrupole_coupling_size_MHz": 29.9, "highest_NQR_line_MHz": 6.41}, "Ga": {"Vzz_1e21_V_per_m2": 10.1, "asymmetry": 0.0, "isotope": "69Ga", "quadrupole_coupling_size_MHz": 41.9, "highest_NQR_line_MHz": 21.0}, "Al": {"Vzz_1e21_V_per_m2": 1.6, "asymmetry": 0.83, "Vzz_axis": "at right angles to c", "isotope": "27Al", "quadrupole_coupling_size_MHz": 5.68, "highest_NQR_line_MHz": 1.55}}}, "ground_state": {"method": "r²SCAN", "program": "dft", "energy_above_hull_meV_per_atom": 8, "magnetic_order": "ferromagnetic", "kind_of_order_is_decided_in_this_method": false}, "notes_on_the_results": {"notes": ["By Löwdin's projections, Al's p orbital along the axis of Vzz holds 0.70 electrons, and the two across it 0.78 each on average. These counts move charge from anions to cations, so they compare only between sites with like neighbours, and to about 0.03 electron. In our tests an imbalance of under 0.2 electron followed the gradient poorly.", "At Zr, Co and Ga, a coarser mesh of k-points may change the gradient by up to a quarter, or by 0.04 × 10²¹ V/m² where it is small.", "Where the asymmetry is near 1, Vzz's sign and axis say little.", "The remaining notes are on the crystal's structure and ground state.", "The magnetic order is undecided, since the lowest states are too close to rank with confidence. DFT often gives a metal weak moments that the real one lacks, so this one's may not be real."]}, "run_times": {"this_property": ["r²SCAN single point with electric field gradients, 2 runs (8 atoms, spin-polarised): 56 s (1,728 k-points) and 71 s (3,456 k-points) on 16 vCPUs.", "r²SCAN single point (8 atoms, 784 k-points, spin-polarised): 62 s on 4 vCPUs (AMD EPYC).", "Together these used 38 vCPU-minutes."]}}